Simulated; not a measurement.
{"fragment": "Si", "formula": "Si", "covered_by": "P*, 6 in the cell, or 6.2 a nm²", "face": "CsCl-type RuSi(110)", "about": "Part of a network of reactions for the thermal atomic layer deposition of RuSi on itself. The slab was cut from the crystal at rev-vdW-DF2's lattice (a = 2.931 Å), and is 6.3 Å thick, with its lowest 50% of atoms held and Ru and Si outermost. In rev-vdW-DF2 it had the lowest surface energy of 8 endings of 5 low-index faces that aren't polar, each in its smallest cell, at chemical potentials midway between those of the film's equilibria with its two neighbouring solids. In rev-vdW-DF2's tests of this slab with Cl, CO and an adatom, a finer k-mesh than the energies' moved an energy of adsorption by up to 0.03 eV (1.5%), a wider cell (where the site was the same) by 0.02 eV (1.1%), and more held layers by 0.04 eV (2.2%), where the percentages are of those energies' mean size. The film is taken to be this form of the crystal, though it may grow in another, or be amorphous.", "method": "Plane-wave PAW DFT in our DFT code. rev-vdW-DF2 made the structures and vibrations, from starts that learned potentials proposed, and r²SCAN+rVV10, optB88-vdW and RPBE are single points on those structures. optB88-vdW is close kin to rev-vdW-DF2, so their agreement shows little. RPBE has no dispersion, so it binds large fragments too weakly, to the slab and to each other. A star marks what is adsorbed. Energies are electronic, with no zero-point energy unless they say so. PET-MAD ran with D3 dispersion. The slab is Ru32Si32, with its lowest 32 atoms held, in a cell of 0.97 nm² by 22.5 Å, with a dipole correction. Its k-mesh is 2×2 shifted for structures and 3×3 for energies, which are extrapolated from a Gaussian smearing of 0.2 eV. Each energy had a search for lower electronic states. rev-vdW-DF2's also tested for a magnet, and the other methods have spin only where it found one. In a bond or a structure the slab's atoms are marked (s) and the layer's (l), and z is from the slab's highest atom under the layer alone. Atoms count as bonded within 1.22 times the sum of their covalent radii plus 0.1 Å, and hollows of different stacking aren't told apart. Wavenumbers are with the slab held still, so by the reduced mass the stretch of a bond to one of its atoms is too low, by up to about half where that atom is much the lighter. The layer is held still too, so the stretch of a heavy atom's bond to one of its light atoms can be several times too low. The layer serves as the surface. Its atoms stay near their places in the lowest arrangement found in which all touch the slab, and none of the slab's moves by over about 1.8 Å. Each energy is taken against that layer alone. Whatever the equation names is added to the whole layer. Whether such a layer would form, or last at a process's temperature, isn't tested here.", "the_layer_alone_in_rev-vdW-DF2": {"copies_by_their_bonds": {"P to 2 Ru and 1 Si": 6}, "contacts_of_bonding_length_between_copies": {"P–P": 3}}, "known_errors": ["Against 9 binding energies of H, O and small molecules on Ru, Rh and Ir, derived from measurements, the mean absolute error was 0.33 eV (29% of the mean size) in rev-vdW-DF2, 0.49 (43%) in r²SCAN+rVV10, 0.33 (29%) in optB88-vdW and 0.29 (25%) in RPBE. In rev-vdW-DF2, all of them were too strong. RPBE's error is mostly that of NH₃ and two alkanes, which it binds too weakly or not at all. In rev-vdW-DF2, 7 differences between them of over 0.2 eV (0.61 on average) were 25% off, and 100% had the right sign. So rev-vdW-DF2 missed our pass mark (0.2 eV and 25%, with differences under 50% off and 85% right in sign). Trends between faces are barely tested. No measured case had a halogen, a precursor or a large ligand, or was on Mo or a compound.", "No measured case had B, Si, P, a bare cluster or a C–C scission, and the error in an energy of formation grows with each atom.", "That check is of clean faces. Among spectators only two values were checked, water's binding among O on Ru and CO's barrier to burning among O on Rh (with 0.44 of a layer, against the measured 0.5), and the mean absolute error was 0.18 eV (20% of the mean size) in rev-vdW-DF2, 0.33 (37%) in r²SCAN+rVV10, 0.18 (21%) in optB88-vdW and 0.27 (30%) in RPBE. These are too few for a pass.", "A lower arrangement may exist. A fragment that is no step's reactant has seldom had such a start.", "Of 161 random states and tops on covered faces, a search twice as long from another seed found one lower by over 0.1 eV for 29 (18%), by 1.12 eV at most, and only a higher one for 25. It found one for 1 of the 2 that had none.", "In 14 random cases with no spin in the narrower cells, VASP's r²SCAN+rVV10 gave the saddles' heights over their two ends within 0.008 eV of this program's on average (1.0% of their mean size), and 0.04 eV at worst."], "search": "The learned potential PET-MAD relaxed 32 starts. Another learned potential relaxed the lowest again, with more starts. DFT relaxed 5 of the proposed structures.", "reaction": "SiH4(g) → Si* + 2 H2(g)", "its_energy_eV": {"covered": {"rev-vdW-DF2": 0.22, "r²SCAN+rVV10": 0.43, "optB88-vdW": 0.36, "RPBE": 0.68, "range": "0.46 eV, 109% of their mean size (0.21 eV without RPBE)", "signs": "agree"}, "clean": {"rev-vdW-DF2": -0.08, "r²SCAN+rVV10": 0.08, "optB88-vdW": 0.05, "RPBE": 0.26}}, "rise_from_the_clean_face_eV": {"rev-vdW-DF2": 0.31, "r²SCAN+rVV10": 0.35, "optB88-vdW": 0.31, "RPBE": 0.41, "range": "0.10 eV, 29% of their mean size (0.04 eV without RPBE)", "signs": "agree"}, "in_rev-vdW-DF2": {"bonded": "Si to 2 Ru and 1 Si", "bonded_on_the_clean_face": "Si to 2 Ru and 2 Si", "bonds_to_the_slab_Å": {"Si1–Si(s)": [2.32], "Si1–Ru(s)": [2.57, 2.57]}, "bader_charge_e": 0.37, "work_function_eV": {"the_layer_alone": 5.25, "with_it": 5.22}, "wavenumbers_cm-1": "155 193 295", "structure_Å": "Si1 0.00 0.00 1.84; Si(s) 1.19 -0.85 0.04; Ru(s) 0.12 1.75 -0.04; Ru(s) -1.61 -0.70 -0.04"}, "run_times": ["a search for a fragment's layers with the learned potential PET-MAD (84 atoms): 1,433 s on 16 vCPUs (AMD EPYC).", "anneals by molecular dynamics, and relaxations with a learned potential, and not DFT (70 atoms): 105 s on one shared H100.", "relaxations with a learned potential, and not DFT, 2 runs (70 to 71 atoms): 1 to 3 s each on one shared H100.", "rev-vdW-DF2 relaxation of a slab in our DFT code, 10 runs (70 to 71 atoms): 42 to 156 s each on 16 vCPUs (AMD EPYC, Intel Xeon).", "rev-vdW-DF2 single point on a slab in our DFT code, with a search for lower electronic states, 4 runs (70 to 71 atoms): 11 to 193 s each on 16 vCPUs (AMD EPYC).", "a search for a fragment's poses with the learned potential PET-MAD (71 atoms): 42 s on 16 vCPUs (Intel Xeon).", "r²SCAN+rVV10 single point on a slab in our DFT code, with a search for lower electronic states, 2 runs (70 to 71 atoms): 72 to 119 s each on 16 vCPUs (AMD EPYC).", "optB88-vdW single point on a slab in our DFT code, with a search for lower electronic states, 2 runs (70 to 71 atoms): 24 to 34 s each on 16 vCPUs (AMD EPYC).", "RPBE single point on a slab in our DFT code, with a search for lower electronic states, 2 runs (70 to 71 atoms): 27 to 48 s each on 16 vCPUs (AMD EPYC, Intel Xeon).", "rev-vdW-DF2 force constants of an adsorbate by finite differences in our DFT code (71 atoms): 65 s on 16 vCPUs (Intel Xeon)."]}